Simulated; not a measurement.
{"formula": "In2S3", "space_group": "Imm2", "property": "dielectric response", "method": {"name": "r²SCAN perturbation theory for the field, and r²SCAN+rVV10 finite displacements for the vibrations, at 0 K", "program": "dft", "known_error": "In our tests against measurements, in r²SCAN, electronic permittivities of main-group and closed-shell compounds were typically 4% too high (65 crystals), and static ones under 20 were 4% off (85, mostly measured at room temperature)."}, "notes": ["In our tests on crystals that have gaps under 1.5 eV and no Pb or Bi, the electronic permittivity was up to 40% off.", "The indices and the reflectance, at normal incidence, hold well below the gap and above the vibrations, and the polarisability is by Clausius and Mossotti's relation. A single permittivity is a mean over directions, and the single index and the reflectance follow from the mean electronic permittivity. The principal indices are listed lowest first, and the birefringence is their spread.", "Tensors have x along a and y in the plane of a and b, and a Born tensor is that of the atom at its site's listed position, with a row for each direction of the field. An element's sites are numbered in the structure's order.", "The listed frequencies are harmonic, at Γ and transverse, with each degenerate set given once. Stability away from Γ wasn't calculated.", "The static permittivity is for a cell that keeps its shape, so it leaves out any part from a piezoelectric strain.", "The remaining notes are on the crystal's structure and ground state.", "The gap in r²SCAN+rVV10 is typically 20 to 30% too narrow, by our tests."], "caution": "Some of these results are doubtful; see the notes after them.", "structure": {"cell": {"a": 3.944, "b": 11.964, "c": 5.482}, "sites": [["In", "4d", 0, 0.1565, 0], ["S", "2a", 0, 0, 0.2718], ["S", "4d", 0, 0.3409, 0.2165]], "relaxed_in": "r²SCAN+rVV10", "starting_structure": "a calculated one from the Alexandria database"}, "values": {"static_permittivity": 11.8, "electronic_permittivity": 5.61, "ionic_permittivity": 6.19, "refractive_index": 2.37, "principal_refractive_indices": [2.339, 2.376, 2.392], "birefringence": 0.053, "reflectance_below_the_gap": 0.165, "electronic_polarisability_Å3_per_formula_unit": 18.7, "static_permittivity_tensor": [[19.0, 0, 0], [0, 8.32, 0], [0, 0, 8.11]], "electronic_permittivity_tensor": [[5.64, 0, 0], [0, 5.72, 0], [0, 0, 5.47]], "born_charges_e": [{"site": "In", "mean": 2.83, "tensor": [[2.98, 0, 0], [0, 2.94, -0.65], [0, 0.65, 2.58]]}, {"site": "S1", "mean": -1.64, "tensor": [[-0.97, 0, 0], [0, -2.58, 0], [0, 0, -1.38]]}, {"site": "S2", "mean": -2.01, "tensor": [[-2.49, 0, 0], [0, -1.65, -0.74], [0, -0.7, -1.89]]}], "infrared_active_frequencies_cm-1": [45, 104, 114, 208, 243, 261, 296, 308, 338, 360], "permittivity_that_each_adds": [3.48, 0.04, 0.25, 0.07, 0.35, 0.96, 0.56, 0.3, 0.0, 0.17], "other_optical_frequencies_cm-1": [66, 285], "highest_polar_longitudinal_frequency_cm-1": 386}, "measured": ["Measured on In2S3 (I41/amd): electronic permittivity 6.5.", "Measured on In2S3 (β, I41/amd): electronic permittivity 6.5 (300 K, n-type).", "Measured on In2S3 (beta, I41/amd): highest zone-centre phonon 368 cm⁻¹ (300 K, Raman).", "Measured on In2S3 (tetragonal defect spinel, I41/amd): highest zone-centre phonon 367 cm⁻¹ (Raman scattering).", "Measured on In2S3 (γ, P-3m1): refractive index 3.06 (300 K, As-doped).", "Measured on In2S3 (γ, P-3m1): refractive index 2.84 (300 K, Sb-doped).", "Measured on In2S3 (I41/amd): static permittivity 13.5.", "Measured on In2S3 (β, I41/amd): static permittivity 13.5 (300 K, n-type)."], "ground_state": {"method": "r²SCAN+rVV10", "program": "dft", "energy_above_hull_meV_per_atom": 69, "magnetic_order": "none"}, "notes_on_the_results": {"notes": ["The least direct gap is only 1.26 eV in r²SCAN+rVV10, whose gaps are usually too narrow, so the electronic permittivity and the figures that grow with it may be too large. In our tests r²SCAN's ε∞ was 7% above measurement in GaAs, but 29% in Cu₂O, whose band edge has d states.", "Of the 6.19 that the ions add to the mean permittivity, 3.48 comes from the vibration at 45 cm⁻¹ (kinetic energy 90% S), 0.96 from that at 261 cm⁻¹ (80% S and 20% In) and 0.56 from that at 296 cm⁻¹ (79% S and 21% In). The polar vibrations' mean frequency, weighted by what each adds and taken over inverse squares, is 59 cm⁻¹.", "The lowest optical vibration's kinetic energy is 90% S, and the highest one's 88% S and 12% In.", "The remaining notes are on the crystal's structure and ground state.", "The crystal lies 69 meV per atom above another structure of this formula, a measured one (COD 4000813) in space group I4_1/amd."]}, "run_times": {"this_property": ["r²SCAN+rVV10 finite-difference Γ-point phonons with their ground state, 2 runs (5 atoms): 38 s (200 k-points) and 82 s (648 k-points) on 16 vCPUs (Intel Xeon).", "r²SCAN DFPT permittivity and Born charges with their ground state (5 atoms, 200 k-points, further k-points of its own for the field's response): 35 s on 16 vCPUs (Intel Xeon).", "Together these used 41 vCPU-minutes."]}}